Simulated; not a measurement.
{"formula": "C7H5KO5S", "space_group": "P-1", "property": "refractive index and optical absorption", "method": {"name": "r²SCAN+rVV10 by independent particles, moved to HSE06's gap, without excitons, local fields, phonons or spin–orbit coupling", "program": "dft", "known_error": "In our tests on 54 crystals with direct gaps over 1.2 eV, it missed the refractive index measured below the gap by 3% on average, while Abbe numbers were about a quarter too high, and absorption near the edge was often only half the measured."}, "notes": ["Local fields, which are strong in a molecule or a molecular ion, would lower the index most along its bonds, and can halve the birefringence, though they hardly changed a carbonate's.", "Coordinates of k are in the reciprocal axes of the conventional cell.", "The remaining notes are on the crystal's structure and ground state.", "The gap in r²SCAN+rVV10 is typically 20 to 30% too narrow, by our tests."], "caution": "The crystal's structure or ground state is in some doubt; see the notes after the results.", "structure": {"cell": {"a": 6.224, "b": 7.496, "c": 9.819, "alpha": 107.57, "beta": 99.72, "gamma": 101.67}, "sites": [["K", "2i", 0.2001, 0.2692, 0.0564], ["H", "2i", -0.0115, 0.8566, 0.2829], ["H", "2i", 0.0734, 0.1996, 0.487], ["H", "2i", 0.2921, 0.6282, 0.8605], ["H", "2i", 0.375, 0.2798, 0.6434], ["H", "2i", 0.4321, 0.323, 0.4095], ["C", "2i", 0.0769, 0.7811, 0.4755], ["C", "2i", 0.1112, 0.8107, 0.3475], ["C", "2i", 0.1835, 0.6946, 0.6946], ["C", "2i", 0.2378, 0.7292, 0.562], ["C", "2i", 0.3091, 0.7856, 0.3054], ["C", "2i", 0.4384, 0.7105, 0.5214], ["C", "2i", 0.4723, 0.7366, 0.3917], ["O", "2i", 0.0055, 0.706, 0.7277], ["O", "2i", 0.2277, 0.9513, 0.1139], ["O", "2i", 0.2614, 0.6219, 0.0244], ["O", "2i", 0.342, 0.6433, 0.772], ["O", "2i", 0.4004, 0.1137, 0.8384], ["S", "2i", 0.3564, 0.8177, 0.1399]], "relaxed_in": "r²SCAN+rVV10", "starting_structure": "a measured one from the Crystallography Open Database"}, "values": {"refractive_index_at_long_wavelengths": 1.73, "electronic_permittivity": 3.01, "refractive_index_at_589_nm": 1.78, "refractive_index_at_589_nm_by_polarisation": {"at 38° from b": 1.54, "at 28° from a": 1.84, "at 17° from c": 1.93}, "birefringence_at_long_wavelengths": 0.341, "birefringence_at_589_nm": 0.392, "abbe_number": 23, "onset_of_direct_absorption_at_1_per_μm_eV": 4.7, "onset_above_band_gap_eV": 0.07, "onset_of_direct_absorption_at_10_per_μm_eV": 4.71, "direct_absorption_at_589_nm_per_μm": 0, "efficiency_of_an_ideal_solar_cell_0.5_μm_thick_by_direct_absorption_percent": 0.0}, "ground_state": {"method": "r²SCAN+rVV10", "program": "dft", "energy_above_hull_meV_per_atom": 168, "magnetic_order": "none"}, "notes_on_the_results": {"notes": ["Every transition is moved up by 0.79 eV, which makes the least direct gap 4.70 eV, as in HSE06. The band gap in HSE06 is 4.63 eV, and without phonons nothing is absorbed between the two.", "The transition across r²SCAN+rVV10's least direct gap, at a point near k = (0.3, 0.38, −0.53), is weak: its Kane energy 2|p|²/m is 0.89 eV, as a mean over polarisations. The first transition at that point whose mean Kane energy is 1 eV or more lies 0.37 eV higher. But absorption is strong just above that gap, so the transition across the least direct gap doesn't describe the edge.", "Some polarisation reaches 1 per μm at 4.70 eV, and at 4.80 eV all of them do, a spread of 0.10 eV. The first polarisation lies at 23° from a and the last nearly perpendicular to the ac plane, 90° apart.", "Up to 12 eV, the mean ε₂, smoothed, has peaks of 5.4 at 5.1 eV, 4.1 at 6.2 eV and 1.1 at 7.7 eV.", "The onsets share the error of HSE06's gap. In our tests on crystals other than halides to which it gave 4 to 6 eV, HSE06 missed 14 measured band gaps by 0.4 eV on average, nearly always too narrow, and 28 edges of absorption by as much, either way.", "The remaining notes are on the crystal's structure and ground state.", "Its volume ends 5% smaller than in the measured structure from which it began."]}, "run_times": {"this_property": ["HSE06 single point with band energies (38 atoms, 18 k-points, bands at 8 k-points): 34 s on 16 vCPUs (AMD EPYC).", "r²SCAN+rVV10 single point with independent-particle optics, 2 runs (38 atoms, 48 k-points): 25 s (1 k-point for the optics, 60 empty bands) and 4.6 min (97 empty bands) on 16 vCPUs (AMD EPYC).", "Together these used 90 vCPU-minutes."]}}